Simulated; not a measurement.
{"formula": "Pb5Ge3O11", "space_group": "P3", "property": "the elastic constants, and the bulk, shear and Young's moduli", "method": {"name": "small strains, starting from the crystal as relaxed in MS2", "program": "VASP 6.6.1", "run_in": "MS2", "as_run": ["VASP strained the relaxed crystal, in MS2."], "in_general": "The cell is strained slightly along each independent direction, its atoms are relaxed, and the elastic constants are read from the stresses, in the ground state's own method and magnetic order. The moduli are Hill's means for a dense polycrystal at 0 K. They say how a perfect crystal gives at first, and nothing of when it yields or breaks. Our DFT code, VASP or ABINIT gives the forces and stresses, and our own scripts fit the constants to them. Outside our DFT code they also relax the atoms, and they correct VASP's stress for its cutoff."}, "notes": ["VASP strained the relaxed crystal, in MS2."], "structure": {"cell": {"a": 10.258, "c": 10.687}, "sites": [["Pb", "1a", 0, 0, 0], ["Pb", "1a", 0, 0, 0.3282], ["Pb", "1a", 0, 0, 0.6517], ["Pb", "1b", "1/3", "2/3", 0.3244], ["Pb", "1b", "1/3", "2/3", 0.6655], ["Pb", "1b", "1/3", "2/3", 0.9912], ["Pb", "3d", 0.3924, 0.0593, 0.5098], ["Pb", "3d", 0.4075, 0.0797, 0.1463], ["Pb", "3d", 0.4112, 0.3396, 0.8478], ["Ge", "3d", 0.0548, 0.7146, 0.1708], ["Ge", "3d", 0.0506, 0.3261, 0.8337], ["Ge", "3d", 0.0614, 0.7055, 0.4738], ["O", "3d", 0.0212, 0.619, 0.3202], ["O", "3d", 0.0837, 0.8348, 0.8714], ["O", "3d", 0.1515, 0.5248, 0.8308], ["O", "3d", 0.1709, 0.4225, 0.1593], ["O", "3d", 0.1712, 0.1636, 0.4899], ["O", "3d", 0.1927, 0.1437, 0.1628], ["O", "3d", 0.1973, 0.4591, 0.4779], ["O", "3d", 0.2855, 0.0418, 0.6924], ["O", "3d", 0.3606, 0.0978, 0.944], ["O", "3d", 0.4321, 0.4213, 0.0606], ["O", "3d", 0.4389, 0.4279, 0.585]], "relaxed_in": "MS2", "starting_structure": "a measured one from the Crystallography Open Database"}, "values": {"bulk_modulus_in_GPa": 37, "shear_modulus_in_GPa": 21, "Young's_modulus_in_GPa": 53}, "notes_on_the_results": {"notes": ["Elastic constants in GPa (atoms relaxed under strains of about 1%, x along a and y in the plane of a and b): C₁₁ = 65.4, C₁₂ = 25.9, C₁₃ = 17.4, C₃₃ = 83.3, C₄₄ = 18.7, C₁₄ = 0.2, C₁₅ = −1.7.", "A polycrystal, by Hill's mean: bulk modulus 37.2 GPa, shear modulus 21.2 GPa, Young's modulus 53.4 GPa, Poisson's ratio 0.26."]}, "run_times": {"this_calculation": ["The learned potential PET-OMat, finite-difference Hessian to precondition DFT's relaxation, 5 runs (57 atoms): 31 to 81 s each on 4 vCPUs (AMD EPYC), summing to 5.8 min.", "VASP, MS2 relaxation in a fixed cell for the elastic constants, unconverged (57 atoms, 3×3×3 k-mesh, 26 steps): 8.7 h on 32 vCPUs (AMD EPYC).", "VASP, MS2 single point for the elastic constants (57 atoms, 3×3×3 k-mesh): 30 min on 32 vCPUs (AMD EPYC).", "VASP, MS2 relaxation in a fixed cell for the elastic constants, 4 runs (57 atoms, 3×3×3 k-mesh): from 92 min (6 steps) to 4.4 h (19 steps) on 32 vCPUs, summing to 11 h.", "Together these used 631 vCPU-hours."]}}